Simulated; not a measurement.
{"what": "The least recoil energy that knocks Si(NH₂) off a surface, as in sputtering and in the ion step of plasma atomic layer etching", "surface": "a rearranged form of α-cristobalite SiO₂(101) with NH₂", "kick": "It's given to the group Si(NH₂), led by its Si, along the outward normal. All its atoms get the same velocity, whereas a real collision usually hits one. Of a recoil of the Si alone, only 64% would be the motion of the group as a whole, so its threshold could be quite different.", "series": "Other records change the material, its ending, the modifier, its coverage, the kicked atoms or the angle.", "method": "Born–Oppenheimer molecular dynamics in plane-wave PAW DFT, with r²SCAN in VASP, a cutoff of 400 eV and no dipole correction. It has Γ alone, Gaussian smearing of 0.08 eV, whose free energy it follows, and the PAW files H, N, O and Si.", "search": "The kicked atoms are given one common velocity, and the rest start still, at 0 K. Velocity Verlet moves them on VASP's forces, with no thermostat and a time step that keeps each move under about 0.1 Å. As bonds stretch, the electrons are solved again from spin-polarised starts, and a lower state is taken. A trial near the threshold then goes back to about where that state became the lower. The energy that it still gains is added to the outward motion of the kicked atoms and their ligands. A trial ends once the leading atom has turned back, or has come clear, with whatever it carries, by 2.5 Å more than the covalent radii's sum and at least 4 Å, or by 0.8 Å less once it's over the whole slab and pulled by under 0.2 eV/Å. One that does neither in 1.6 ps or 700 steps, or that nears the slab's next image, counts as not leaving. One that is clear counts as leaving if it has energy to spare. That is its kinetic energy along the normal, less the binding that remains and the numerical drift of the total energy, of which a hot molecule, or one with atoms that weren't kicked, is charged only its rise's share. The binding comes from the slab and the fragment calculated apart, each neutral and as it stands. Kicks are tried until one that takes it off and one that doesn't lie within 6%. That assumes that a stronger kick never does less, which can fail where the atom runs into others or can take them with it. Where that seemed likely, a weaker kick was tried too.", "limits": "This is one site and one direction, and counts only the first flight. What leaves is taken to be neutral, and the electrons stay in their lowest state that was found. Their total spin is free to change, which a real flight may be too quick for, and would then cost more. There are no vibrations, which would spread the threshold, and no spin–orbit coupling, which would lower it for a heavy open-shell atom. It isn't the ion energy at which sputtering begins, since an ion passes on only part of its energy, and that has to be turned outwards.", "check_against_measurements": "Three thresholds in r²SCAN were checked against electron-beam damage. A threshold's largest part is the energy to free an atom, which was checked by 24 elements' cohesive energies, without zero-point or spin–orbit terms. In r²SCAN those are a mean of 0.36 eV (6%) off, and the differences between elements 0.51 eV (25%), of which 94% have the right sign. The three thresholds meet the marks that were set beforehand, and those differences miss theirs, of 20%. Neither check has a surface of this sort, so it's unchecked.", "slab": "H₂₄N₈O₅₆Si₃₂, over 163 Å². The slab was cut from the bulk crystal, with two sheets of tetrahedra. Its lowest layers are held at the bulk's places, and their cut bonds are capped with H. Its top was annealed with the learned potential PET-MAD-S 1.6, and r²SCAN+rVV10 then chose among several forms. Its top sheet keeps the crystal's tilts. In r²SCAN+rVV10 another pattern of tilts is lower, by 9 meV for each NH₂. All that, and any count in its name, describes the surface as it was first made. A further search with nothing added, on learned potentials and then in DFT, found a rearranged form, which is the start here. Its energy against the first, in eV a cell, is -0.12 in r²SCAN+rVV10, +0.04 in RPBE and -0.10 in rev-vdW-DF2. Back bonds broken: none. New ones: none. A real surface needn't have this form. Its lattice is r²SCAN+rVV10's, from our DFT code. Its free atoms were relaxed in r²SCAN in VASP, to a largest force of 0.04 eV/Å.", "threshold_in_r²SCAN": {"eV": 25.1, "between_eV": [24.42, 25.7], "found": "as the middle of those two kicks, to within 2.6%", "the_Si_leaves_just_above_it_as": "Si(NH₂)", "ratio_to_the_frozen_removal_energy": 1.59}, "doubts": ["Some of these results are doubtful; see the notes after them."], "the_kicked_atoms": {"about": "In r²SCAN, before the kick. Bonds are judged by distance, up to 1.25 times the covalent radii's sum, but none is counted between a compound's cations, and only one for an H on a non-metal. Bader's charges scatter by about 0.1 e between like atoms.", "kicked_mass_Da": 44.1, "depth_of_the_Si_under_the_highest_atom_Å": 2.35, "bonds_to_the_rest_Å": {"Si–O": [1.62, 1.62, 1.62]}, "bonds_within_the_group_Å": {"Si–N": [1.7], "N–H": [1.01, 1.02]}, "Bader_charges_e": {"the_kicked_Si": 3.2, "the_whole_group": 2.44, "mean_of_the_atoms_that_hold_it": {"O": -1.62}}, "the_slab's_gap_on_these_k_points_eV": 5.65}, "frozen_removal_energy": {"about": "The energy to take the kicked atoms far away with every atom frozen, theirs and the slab's, as single points on the r²SCAN structure. The slab and the free atoms are each neutral, and each the lowest that a few starting spins led to. The other methods start from r²SCAN's electronic states, and only rVV10 has long-range dispersion. Nothing relaxes, so it's more than a desorption energy.", "eV": {"r²SCAN": 15.77, "r²SCAN+rVV10": 16.0, "PBEsol": 15.88, "RPBE": 14.22, "HSE06": 15.67}, "the_methods": "agree that it costs energy", "spread_eV": 1.78, "spread_%_of_r²SCAN's": 11.3, "moments_in_r²SCAN_μB": {"free Si(NH₂)": 1, "the slab that is left": 3.0}}, "trials_in_r²SCAN": [{"kick_eV": 22.38, "outcome": "the Si turned back", "kicked_atoms_that_tore_off_the_Si": ["NH₂"], "others_that_flew_clear_and_were_taken_out": ["NH₂, with 2.08 eV along the normal"], "after_fs": 69, "steps_calculated": 57, "highest_rise_of_the_group's_centre_Å": 3.06, "gained_by_changes_of_spin_state_eV": 0.01, "drift_of_the_total_energy_%_of_the_kick": 0.9}, {"kick_eV": 23.61, "outcome": "the Si turned back", "kicked_atoms_that_tore_off_the_Si": ["NH₂"], "others_that_flew_clear_and_were_taken_out": ["NH₂, with 2.39 eV along the normal"], "after_fs": 75, "steps_calculated": 63, "highest_rise_of_the_group's_centre_Å": 3.36, "gained_by_changes_of_spin_state_eV": 0.01, "drift_of_the_total_energy_%_of_the_kick": 0.9}, {"kick_eV": 24.42, "outcome": "the Si turned back", "kicked_atoms_that_tore_off_the_Si": ["NH₂"], "others_that_flew_clear_and_were_taken_out": ["NH₂, with 2.41 eV along the normal"], "after_fs": 296, "steps_calculated": 210, "highest_rise_of_the_group's_centre_Å": 3.57, "gained_by_changes_of_spin_state_eV": 0.02, "drift_of_the_total_energy_%_of_the_kick": 1.7}, {"kick_eV": 25.7, "outcome": "Si(NH₂) leaves", "after_fs": 76, "steps_calculated": 70, "highest_rise_of_the_group's_centre_Å": 4.42, "kinetic_energy_along_the_normal_eV": 3.7, "binding_that_remains_eV": 0.31, "spare_eV": 3.23, "gained_by_changes_of_spin_state_eV": 0.01, "drift_of_the_total_energy_%_of_the_kick": 0.9}, {"kick_eV": 27.97, "outcome": "Si(NH₂) leaves", "after_fs": 63, "steps_calculated": 63, "highest_rise_of_the_group's_centre_Å": 4.52, "kinetic_energy_along_the_normal_eV": 7.61, "binding_that_remains_eV": 0.39, "spare_eV": 7.03, "gained_by_changes_of_spin_state_eV": 0.05, "drift_of_the_total_energy_%_of_the_kick": 0.8}], "the_slowest_flight_that_left": {"about": "In r²SCAN, after the kick of 25.7 eV. The rise, the kinetic energy and the pull are along the normal, for the centre of mass of the kicked atoms with any ligands that hung on them, less any that have broken away. Their moment is that within the PAW spheres, which hold only part of it.", "columns": ["fs", "rise_Å", "kinetic_energy_eV", "the_cell's_potential_energy_eV", "pull_back_eV_per_Å", "moment_μB"], "rows": [[5.1, 0.53, 22.63, 2.98, 9.87, 0.0], [10.35, 1.02, 17.04, 7.77, 12.17, 0.0], [16.9, 1.53, 11.39, 12.23, 8.51, 0.27], [24.75, 2.04, 8.17, 14.95, 4.4, 0.23], [33.48, 2.53, 6.5, 16.78, 2.91, 0.08], [43.61, 3.04, 5.17, 18.02, 2.31, 0.0], [54.18, 3.52, 4.25, 17.9, 1.42, 0.0], [66.18, 4.02, 3.83, 19.62, 0.47, 0.12]], "hardest_pull_eV_per_Å": 12.17, "at_a_rise_of_Å": 1.02, "as_Si(NH₂)_comes_clear": {"angle_from_the_normal_deg": 26, "kinetic_energy_of_its_sideways_motion_eV": 0.84, "kinetic_energy_of_its_rotation_and_vibration_eV": 1.29, "kinetic_energy_of_the_slab_eV": 1.42, "largest_move_of_an_atom_of_the_slab_Å": 0.92}}, "tests_of_the_method": {"The frozen removal energy in r²SCAN on a shifted 2×2 mesh": {"eV": 15.77, "difference_eV": 0.0, "difference_%": 0.0}, "The frozen removal energy in r²SCAN with harder or semicore PAW files at 600 eV": {"eV": 15.68, "difference_eV": -0.09, "difference_%": -0.5}}, "structure": {"about": "In Å, with atoms counted from 0.", "cell": [[12.857, 0.0, 0.0], [-2.052, 12.692, 0.0], [0.0, 0.0, 23.1]], "symbols": ["O", "O", "O", "O", "Si", "Si", "Si", "Si", "O", "O", "O", "O", "Si", "Si", "Si", "Si", "O", "O", "O", "O", "O", "O", "O", "O", "Si", "Si", "Si", "Si", "O", "O", "O", "O", "H", "H", "H", "H", "H", "H", "H", "H", "Si", "O", "O", "O", "Si", "Si", "Si", "Si", "O", "O", "O", "N", "H", "H", "N", "H", "O", "O", "O", "H", "Si", "O", "O", "O", "Si", "Si", "Si", "Si", "O", "O", "O", "N", "H", "H", "N", "H", "O", "O", "O", "H", "Si", "O", "O", "O", "Si", "Si", "Si", "Si", "O", "O", "O", "N", "H", "H", "N", "H", "O", "O", "O", "H", "Si", "O", "O", "O", "Si", "Si", "Si", "Si", "O", "O", "O", "N", "H", "H", "N", "H", "O", "O", "O", "H"], "positions": [[7.535, 10.621, 3.332], [5.86, 1.102, 3.332], [11.262, 7.448, 3.332], [2.133, 4.275, 3.332], [8.264, 12.061, 3.355], [6.589, 2.542, 3.355], [-0.866, 8.888, 3.355], [2.862, 5.715, 3.355], [9.266, 0.518, 3.774], [5.539, 3.691, 3.774], [10.942, 10.037, 3.774], [1.812, 6.864, 3.774], [3.929, 9.813, 3.843], [2.254, 0.294, 3.843], [7.656, 6.64, 3.843], [11.383, 3.467, 3.843], [5.402, 9.162, 3.898], [1.675, 12.335, 3.898], [9.129, 5.989, 3.898], [0.0, 2.816, 3.898], [4.058, 11.358, 4.29], [2.383, 1.84, 4.29], [7.785, 8.186, 4.29], [11.512, 5.013, 4.29], [6.907, 9.536, 4.345], [5.232, 0.017, 4.345], [10.634, 6.363, 4.345], [1.505, 3.19, 4.345], [9.48, 12.096, 4.414], [7.806, 2.577, 4.414], [0.351, 8.923, 4.414], [4.078, 5.75, 4.414], [8.755, 12.333, 2.0], [7.08, 2.814, 2.0], [-0.375, 9.16, 2.0], [3.353, 5.987, 2.0], [3.405, 9.703, 2.474], [1.73, 0.184, 2.474], [7.132, 6.53, 2.474], [10.859, 3.357, 2.474], [9.103, 1.718, 4.858], [2.952, 9.019, 4.857], [6.922, 10.153, 5.835], [8.92, 1.157, 6.363], [6.294, 9.939, 7.303], [8.974, 1.706, 7.891], [4.527, 7.803, 8.417], [5.044, 12.241, 8.818], [8.347, 0.585, 8.876], [5.488, 8.533, 7.331], [5.269, 11.135, 7.655], [4.772, 11.427, 10.284], [5.005, 10.434, 10.317], [4.952, 11.88, 11.17], [5.168, 8.143, 9.962], [4.669, 7.79, 10.771], [4.395, 6.243, 8.0], [3.742, 13.122, 8.409], [3.02, 8.39, 8.376], [6.175, 8.046, 10.101], [7.428, -7.8, 4.858], [1.277, -0.5, 4.857], [5.247, 0.634, 5.835], [7.245, -8.361, 6.363], [4.619, 0.42, 7.303], [7.299, -7.813, 7.891], [2.852, -1.716, 8.417], [3.37, 2.722, 8.818], [6.672, -8.934, 8.876], [3.814, -0.986, 7.331], [3.595, 1.616, 7.655], [3.099, 1.908, 10.284], [3.33, 0.915, 10.316], [3.283, 2.36, 11.17], [3.493, -1.375, 9.962], [2.994, -1.728, 10.771], [2.72, -3.276, 8.0], [2.067, 3.603, 8.409], [1.346, -1.129, 8.376], [4.5, -1.472, 10.101], [-0.027, -1.455, 4.858], [-6.178, 5.846, 4.857], [-2.208, 6.98, 5.835], [-0.209, -2.015, 6.363], [-2.836, 6.766, 7.303], [-0.156, -1.467, 7.891], [-4.602, 4.631, 8.417], [-4.085, 9.068, 8.818], [-0.782, -2.588, 8.876], [-3.641, 5.361, 7.331], [-3.86, 7.962, 7.656], [-4.358, 8.255, 10.284], [-4.124, 7.262, 10.318], [-4.179, 8.707, 11.17], [-3.962, 4.97, 9.962], [-4.461, 4.617, 10.771], [-4.734, 3.07, 7.999], [-5.387, 9.95, 8.408], [-6.109, 5.217, 8.376], [-2.955, 4.873, 10.101], [3.701, -4.627, 4.858], [-2.451, 2.673, 4.858], [1.52, 3.807, 5.836], [3.518, -5.188, 6.363], [0.892, 3.593, 7.303], [3.571, -4.64, 7.891], [-0.875, 1.458, 8.417], [-0.358, 5.895, 8.818], [2.945, -5.761, 8.876], [0.086, 2.187, 7.331], [-0.132, 4.789, 7.656], [-0.631, 5.082, 10.284], [-0.397, 4.089, 10.318], [-0.453, 5.535, 11.171], [-0.234, 1.798, 9.962], [-0.734, 1.445, 10.771], [-1.007, -0.103, 8.0], [-1.66, 6.777, 8.408], [-2.382, 2.044, 8.376], [0.773, 1.701, 10.101]], "held_atoms": [0, 1, 2, 3, 4, 5, 6, 7, 8, 9, 10, 11, 12, 13, 14, 15, 16, 17, 18, 19, 20, 21, 22, 23, 24, 25, 26, 27, 28, 29, 30, 31, 32, 33, 34, 35, 36, 37, 38, 39], "kicked_atoms": [47, 51, 52, 53], "direction_of_the_kick": [0, 0, 1], "moves_of_over_0.2_Å_by_the_end_of_the_trial_at_25.7_eV": {"Si 40": [-0.08, -0.1, 0.24], "O 42": [-0.19, 0.07, 0.0], "O 43": [-0.23, -0.09, 0.29], "Si 45": [-0.18, -0.17, 0.41], "Si 47": [0.18, 0.62, 4.3], "O 48": [-0.06, 0.19, 0.9], "O 50": [0.04, -0.17, 0.56], "N 51": [0.77, 1.5, 4.62], "H 52": [-0.26, 2.07, 5.06], "H 53": [0.97, 1.79, 4.31], "H 55": [0.12, -0.24, 0.07], "O 57": [-0.35, -0.02, 0.5], "O 62": [0.26, -0.29, 0.11], "Si 64": [0.19, -0.18, 0.12], "O 69": [0.15, -0.19, 0.1], "O 70": [0.26, -0.06, 0.12], "H 72": [0.1, 0.09, 0.16], "H 73": [-0.41, 0.06, 0.05], "N 74": [-0.14, -0.11, 0.11], "H 75": [-0.12, -0.22, 0.06], "H 93": [0.23, -0.05, 0.0], "O 96": [-0.14, -0.17, 0.33], "O 97": [0.2, 0.02, -0.06], "O 118": [-0.14, -0.28, 0.24]}}, "notes_on_the_results": {"doubts": ["A kick of 22.38 eV already tears NH₂ off the Si, which stays. So the kick that the Si needs doesn't show how strongly it's held."]}, "run_times": ["r²SCAN relaxation in VASP (120 atoms): 414 s on 32 vCPUs (AMD EPYC).", "single point in VASP (r²SCAN), 8 runs (116 to 120 atoms): 85 to 1,945 s each on 32 vCPUs (AMD EPYC, Intel Xeon).", "single points of a free atom or molecule in VASP, in several spin states (r²SCAN), 4 runs (4 atoms): 43 to 60 s each on 16 vCPUs (AMD EPYC, Intel Xeon).", "a leg of a r²SCAN trajectory in VASP, 18 runs (120 atoms): 1,408 to 4,970 s each on 32 vCPUs (AMD EPYC, Intel Xeon).", "single points in VASP (r²SCAN, r²SCAN+rVV10, PBEsol, RPBE), 2 runs (116 to 120 atoms): 103 to 913 s each on 32 vCPUs (AMD EPYC, Intel Xeon).", "single points of a free atom or molecule in VASP, in several spin states (r²SCAN, r²SCAN+rVV10, PBEsol, RPBE) (4 atoms): 257 s on 16 vCPUs (AMD EPYC).", "r²SCAN single point in VASP, with Bader's charges by critic2 (120 atoms): 295 s on 32 vCPUs (Intel Xeon).", "single points in VASP (r²SCAN, HSE06), 2 runs (116 to 120 atoms): 452 to 699 s each on 32 vCPUs (AMD EPYC, Intel Xeon).", "single points of a free atom or molecule in VASP, in several spin states (r²SCAN, HSE06) (4 atoms): 59 s on 16 vCPUs (Intel Xeon)."]}